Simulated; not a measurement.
{"formula": "Sr2RhPd4Sn3", "space_group": "P-4m2", "property": "Mössbauer parameters", "of": {"nucleus": "119Sn"}, "method": {"name": "r²SCAN", "program": "dft", "known_error": "In our tests its isomer shifts missed 27 measured ones by 0.12 mm/s on average, and its splittings were typically a quarter off, and too large for tin(II)."}, "notes": ["The parameters are for atoms at rest. Velocities are for the γ ray of 23.87 keV. The splitting has the sign of eQVzz, for the excited level's tabulated quadrupole moment Q of −132 mb (Stone, IAEA, INDC(NDS)-0833, 2021). A site's number counts its element's sites in the structure's order.", "The isomer shift is against CaSnO₃ or SnO₂, from the density at the nucleus by a straight line that is fitted to the measured shifts of 27 sites. How well it ranks similar crystals hasn't been tested.", "Spin–orbit coupling is left out, which can move the gradients at and beside Sn. In our tests it moved some heavy elements' by next to nothing, and Bi's in Bi₂Se₃ by over half."], "structure": {"cell": {"a": 4.386, "c": 11.428}, "sites": [["Sr", "2g", 0, 0.5, 0.2376], ["Rh", "1a", 0, 0, 0], ["Pd", "1c", 0.5, 0.5, 0.5], ["Pd", "1d", 0, 0, 0.5], ["Pd", "2g", 0, 0.5, 0.861], ["Sn", "1b", 0.5, 0.5, 0], ["Sn", "2g", 0, 0.5, 0.6302]], "relaxed_in": "r²SCAN", "starting_structure": "a calculated one from the Alexandria database"}, "values": {"sites": {"Sn1": {"isomer_shift_mm_per_s": 1.83, "quadrupole_splitting_mm_per_s": 0.45, "Vzz_1e21_V_per_m2": -5.42, "asymmetry": 0, "Vzz_axis": "along c"}, "Sn2": {"isomer_shift_mm_per_s": 1.82, "quadrupole_splitting_mm_per_s": 0.39, "Vzz_1e21_V_per_m2": -4.72, "asymmetry": 0.23, "Vzz_axis": "along c (towards a neighbouring Pd)"}}, "mean_isomer_shift_mm_per_s": 1.82}, "ground_state": {"method": "r²SCAN", "program": "dft", "energy_above_hull_meV_per_atom": 108, "magnetic_order": "none"}, "notes_on_the_results": {"notes": ["By Löwdin's projections, Sn1's valence shell holds 1.37 s and 2.72 p electrons, of which the p orbital along the axis of Vzz holds 0.95 electrons, and the two across it 0.88 each on average; Sn2's valence shell holds 1.35 s and 2.80 p electrons, of which the p orbital along the axis of Vzz holds 0.94 electrons, and the two across it 0.93 each on average. These counts move charge from anions to cations, so they compare only between sites with like neighbours, and to about 0.03 electron. In our tests an imbalance of under 0.2 electron followed the gradient poorly. In a few test crystals an s electron was worth about +3.6 mm/s of shift, and a p electron −0.4."]}, "run_times": {"this_property": ["r²SCAN single point with electric field gradients (10 atoms, 1,690 k-points): 15 s on 16 vCPUs (AMD EPYC).", "r²SCAN single point with electric field gradients (10 atoms, 800 k-points): 65 s on 4 vCPUs (Intel Xeon).", "r²SCAN single point (10 atoms, 384 k-points): 59 s on 4 vCPUs (Intel Xeon).", "Together these used 12 vCPU-minutes."]}}